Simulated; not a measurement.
{"formula": "Ba2EuPaO6", "space_group": "P2_1/c", "property": "Mössbauer parameters", "of": {"nucleus": "151Eu"}, "method": {"name": "r²SCAN", "program": "dft", "known_error": "In our tests its isomer shifts missed 26 measured ones by 1.3 mm/s on average, of a range of 14."}, "notes": ["The parameters are for atoms at rest. Velocities are for the γ ray of 21.54 keV. The coupling is eQVzz, for the ground level's tabulated quadrupole moment Q of +903 mb (Stone, IAEA, INDC(NDS)-0833, 2021).", "The isomer shift is against EuF₃, from the density at the nucleus by a straight line that is fitted to the measured shifts of 26 sites. It spreads the shifts of Eu(II) about half as widely again as they are measured. For Eu(III) it has held only in oxides and a fluoride. Beside Cl and Br, r²SCAN left that ion partly divalent, and its shift 4 mm/s too low. We haven't compared this nucleus's calculated couplings with measured ones.", "Spin–orbit coupling is left out, which can move the gradients at and beside Eu and Pa. In our tests it moved some heavy elements' by next to nothing, and Bi's in Bi₂Se₃ by over half.", "The gradients are those of the magnetic state, whose order, uneven filling of the orbitals or slight distortion can give a site a gradient or an asymmetry that the structure's symmetry forbids.", "The line was fitted to shifts from −13.6 to +0.8 mm/s, so one outside that range may be further off.", "The remaining notes are on the crystal's structure and ground state.", "Few compounds of Pa have been made, so a missing competing phase is likelier than usual.", "r²SCAN puts Eu's filled 4f levels too high, which narrows the gap of a compound of divalent Eu or closes it, and its volume can be 5% too small. It also binds trivalent Eu too weakly, by about 0.6 eV for each Eu atom beyond its usual error, in our test against measurement.", "Beside the open 4f shell of trivalent Ce, Eu or Yb, the gap in r²SCAN usually opens at the 4f levels, and was 4 to 8 times too narrow in our tests on five oxides.", "r²SCAN can choose the wrong magnetic order, or give one to a crystal that really has none."], "caution": "The crystal's structure or ground state is in some doubt; see the notes after the results.", "values": {"sites": {"Eu": {"isomer_shift_mm_per_s": 2.1, "quadrupole_coupling_mm_per_s": null}}}, "structure": {"cell": {"a": 6.251, "b": 6.23, "c": 10.768, "beta": 125.3}, "sites": [["Ba", "4e", 0.257, 0.0228, 0.75], ["Eu", "2a", 0, 0, 0], ["Pa", "2d", 0.5, 0, 0.5], ["O", "4e", 0.1789, 0.0219, 0.2584], ["O", "4e", 0.2715, 0.7154, 0.0401], ["O", "4e", 0.3322, 0.2291, 0.0461]], "relaxed_in": "r²SCAN", "starting_structure": "a guess, made by putting other elements into another crystal's structure, and relaxing or resizing it with learned potentials"}, "ground_state": {"method": "r²SCAN", "program": "dft", "energy_above_hull_meV_per_atom": 0, "magnetic_order": "ferromagnetic", "kind_of_order_is_decided_in_this_method": false}, "notes_on_the_results": {"notes": ["At Eu the calculation gives a quadrupole coupling eQVzz of +5.08 mm/s, from Vzz = +4.04 at 61° to its shortest bond (to O) and η = 0.48, with Vzz in 10²¹ V/m².", "No quadrupole coupling is given as a value, since the f shell isn't half full, and this calculation can't be relied on for which of its orbitals are filled.", "No hyperfine field is given, since in our tests at Eu and Gd its contact part was 3 to 8 times the whole measured field.", "The remaining notes are on the crystal's structure and ground state.", "Learned potentials relaxed some other structures of this formula and put them higher, and DFT didn't calculate them, so one may still be lower.", "Its Eu has a moment of about 6 μB, which marks it as trivalent, or nearly so. The real trivalent ion has no moment in its ground state, since its orbital moment, which is left out here, cancels its spin. r²SCAN also puts its one empty majority-spin 4f level at or just above the Fermi level, which closes any real gap or makes it far too narrow.", "The magnetic order is undecided, since the lowest states are too close to rank with confidence.", "The gap depends on the order: in r²SCAN and on the same k-points, another state, with opposed spins and no net moment, has a gap that is 0.08 eV wider."]}, "run_times": {"this_property": ["r²SCAN single point with electric field gradients (20 atoms, 120 k-points, spin-polarised): 3.0 min on 16 vCPUs (Intel Xeon)."]}}